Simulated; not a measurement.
{"formula": "ScF3", "space_group": "Pm-3m", "property": "the elastic constants, and the bulk, shear and Young's moduli", "method": {"name": "small strains, starting from the crystal as relaxed in revPBE", "program": "our DFT code", "run_in": "revPBE", "as_run": ["Our DFT code strained the relaxed crystal, in revPBE."], "in_general": "The cell is strained slightly along each independent direction, its atoms are relaxed, and the elastic constants are read from the stresses, in the ground state's own method and magnetic order. The moduli are Hill's means for a dense polycrystal at 0 K. They say how a perfect crystal gives at first, and nothing of when it yields or breaks. Our DFT code, VASP or ABINIT gives the forces and stresses, and our own scripts fit the constants to them. Outside our DFT code they also relax the atoms, and they correct VASP's stress for its cutoff."}, "notes": ["Our DFT code strained the relaxed crystal, in revPBE."], "caution": "Some of these results are doubtful; see the notes after them.", "values": {"bulk_modulus_in_GPa": 83, "shear_modulus_in_GPa": 40, "Young's_modulus_in_GPa": 103}, "structure": {"cell": {"a": 4.097}, "sites": [["Sc", "1a", 0, 0, 0], ["F", "3d", 0.5, 0, 0]], "relaxed_in": "revPBE", "starting_structure": "a measured one from the Crystallography Open Database"}, "notes_on_the_results": {"notes": ["Elastic constants in GPa (atoms relaxed under strains of about 1%): C₁₁ = 215, C₁₂ = 17.4, C₄₄ = 19.1.", "A polycrystal, by Hill's mean: bulk modulus 83.3 GPa, shear modulus 39.6 GPa, Young's modulus 103 GPa, Poisson's ratio 0.29. The crystal is so anisotropic that the mean is only a rough guide, since Reuss's and Voigt's bounds put the shear modulus between 28.2 and 51.0 GPa."]}, "run_times": {"this_calculation": ["Our DFT code, revPBE relaxation in a fixed cell for the elastic constants, 2 runs (4 atoms, 256 k-points, 1 step): 2 s each on 4 vCPUs (Intel Xeon)."]}}